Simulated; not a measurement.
{"title": "As in place of P, by its depth in GaP(001)-2×4 with mixed dimers", "sort": "surface segregation", "process": "epitaxy on GaP from the vapour, or its doping, pretreatment or contamination", "equation": "As (deep) + P (shallow) → As (shallow) + P (deep)", "surface": "GaP(001)-2×4 with mixed dimers: one Ga–P dimer on a whole layer of paired Ga atoms. It is clean.", "series": [{"series": "surface segregation, as the crystal changes (dopant: As; its sublattice: anion sites; face: (001)-2×4 with mixed dimers; cover: none)", "what_changes": "the crystal", "here": "GaP"}, {"series": "surface segregation, as the dopant changes (its sublattice: anion sites; crystal: GaP; face: (001)-2×4 with mixed dimers; cover: none)", "what_changes": "the dopant", "here": "As"}, {"series": "surface segregation, as the face changes (dopant: As; its sublattice: anion sites; crystal: GaP; cover: none)", "what_changes": "the face", "here": "(001)-2×4 with mixed dimers"}], "method": {"slab": "The slab has 11 atomic layers, and was built at the bulk's r²SCAN+rVV10 lattice constants. Its lowest two layers are held, as is the underside's ending of H on three dangling bonds in four. The top's reconstruction and cover were chosen, and weren't tested against others. The dopant was relaxed from the lattice's sites. No other form, such as an interstitial, was searched for. For this record DFT relaxed all but the 56 held atoms of the slab's 188 (Ga₈₂AsP₈₁H₂₄), in a periodic cell of 15.38 by 15.38 Å at 90° (2.36 nm²) that is 27.5 Å high.", "dft": "Plane-wave PAW DFT in our DFT code, with a cutoff of 510 eV (around which the plane waves fade out), the single k-point (0.25, 0.25), Gaussian smearing of 0.02 eV and a dipole correction. Structures were converged on r²SCAN+rVV10's own forces, to 0.03 eV/Å unless a doubt says otherwise, by our optimiser, in which a learned potential only chooses the next point. Each energy is then a single point with a search for lower electronic states, magnetic ones included. The values in HSE06-D3(BJ), rev-vdW-DF2, RPBE and ωB97M-V are such single points on r²SCAN+rVV10's structures, and not those methods' own minima or saddles. RPBE has no dispersion term, so can put a state that dispersion binds, as it does a large adsorbed molecule, far too high.", "search": "Each slab was relaxed by DFT from the built lattice, with no search for rebuilt forms, so a lower form may exist."}, "known_errors": ["This sort of step missed our check against measurements. Against 6 measured segregation enthalpies on Si(001) and Ge(001), r²SCAN+rVV10 was off by 0.29 eV on average (53% of their mean size), and too low in 4. On the same structures the error was 0.30 eV (53%) in HSE06-D3(BJ), 0.26 eV (47%) in rev-vdW-DF2, 0.28 eV (51%) in RPBE. Of 9 differences over 0.3 eV between those cases, r²SCAN+rVV10 had the right sign in 8, and was off by 0.39 eV (72%) on average. The references are all one laboratory's, from growth that may not have reached equilibrium, and no compound was checked.", "On our structures, mostly of non-metals, VASP's single points repeated 133 of r²SCAN+rVV10's barriers to 0.008 eV on average (1% of their mean size), and 159 reaction energies to 0.012 eV (1%). A finer k-mesh moved such values by under 0.01 eV on average (under 1%), and by 0.17 eV at most.", "Segregation energies can depend more on the k-mesh than that average, where the dopant gives a carrier. A dopant can also give its carrier to the surface's own states, and its energy then needn't have levelled off by the deep reference's layer.", "Energies are electronic ones, extrapolated to no smearing, with no zero-point, thermal or entropy terms and no spin–orbit coupling. They hold for this slab and coverage, and the slab's size wasn't varied for this case."], "values": [{"quantity": "segregation energy to the top atomic layer", "definition": "The neutral slab's energy with the As atom there, less that with it in the seventh atomic layer, so it's negative where the shallower site is favoured. There is one As atom to 236 Å² of the face, so neither state is the dilute bulk's. Where a layer has several such sites, the lowest counts.", "eV": {"r²SCAN+rVV10": -0.33, "HSE06-D3(BJ)": -0.3, "rev-vdW-DF2": -0.36, "RPBE": -0.38, "ωB97M-V": -0.31}, "agreement": "The slab's 4 methods with dispersion agree on the sign, and span 0.06 eV, or 18% of r²SCAN+rVV10's value. RPBE, without dispersion, has the same sign as r²SCAN+rVV10."}, {"quantity": "segregation energy to the third atomic layer", "definition": "As for the value before, at this site.", "eV": {"r²SCAN+rVV10": -0.15, "HSE06-D3(BJ)": -0.14, "rev-vdW-DF2": -0.16, "RPBE": -0.15, "ωB97M-V": -0.15}, "agreement": "The slab's 4 methods with dispersion agree on the sign, and span 0.02 eV, or 13% of r²SCAN+rVV10's value. RPBE, without dispersion, has the same sign as r²SCAN+rVV10."}, {"quantity": "segregation energy to the fifth atomic layer", "definition": "As for the value before, at this site.", "eV": {"r²SCAN+rVV10": -0.06, "HSE06-D3(BJ)": -0.06, "rev-vdW-DF2": -0.05, "RPBE": -0.05, "ωB97M-V": -0.06}, "agreement": "The slab's 4 methods with dispersion agree on the sign, and span 0.01 eV. RPBE, without dispersion, has the same sign as r²SCAN+rVV10."}], "states": {"about": "All of these are r²SCAN+rVV10's, unless a key names another method. An atom's number is its place in the cell, and a bonded neighbour is any atom within about 1.3 times the sum of the covalent radii, which at a saddle can be a mere contact. A slab's gap and edges are those of the whole thin slab at its k-points, surface states and underside included, so they aren't the material's own. Those points omit Γ, so they can overstate even the slab's gap, and serve only to compare states. The dipole is the whole cell's, and is positive where its positive end is on top.", "each": [{"state": "As in the top atomic layer", "formula": "Ga₈₂AsP₈₁H₂₄", "forms_relaxed_by_dft": 1, "bonded_neighbours_Å": {"As3": "Ga2 2.48, Ga14 2.49, Ga15 2.49"}, "bader_charges_e": {"As3": -0.61}, "gap_eV": {"r²SCAN+rVV10": 1.49, "HSE06-D3(BJ)": 1.92}, "band_edges_from_the_vacuum_eV": {"r²SCAN+rVV10": {"highest_filled": -4.89, "lowest_empty": -3.41}, "HSE06-D3(BJ)": {"highest_filled": -5.04, "lowest_empty": -3.12}}, "dipole_e_Å": -0.26, "positions_Å": "Ga2 7.75 6.75 20.17; As3 7.75 9.17 20.68; Ga14 5.90 9.54 19.05; Ga15 9.59 9.54 19.05"}, {"state": "As in the third atomic layer", "formula": "Ga₈₂AsP₈₁H₂₄", "forms_relaxed_by_dft": 4, "bonded_neighbours_Å": {"As25": "Ga9 2.46, Ga41 2.51, Ga42 2.52, Ga5 2.52"}, "bader_charges_e": {"As25": -0.8}, "gap_eV": {"r²SCAN+rVV10": 1.48, "HSE06-D3(BJ)": 1.92}, "band_edges_from_the_vacuum_eV": {"r²SCAN+rVV10": {"highest_filled": -4.91, "lowest_empty": -3.42}, "HSE06-D3(BJ)": {"highest_filled": -5.05, "lowest_empty": -3.13}}, "dipole_e_Å": -0.27, "positions_Å": "Ga5 3.31 1.83 19.04; Ga9 3.16 5.85 18.89; As25 2.04 3.80 18.12; Ga41 0.00 3.84 16.65; Ga42 3.94 3.83 16.47"}, {"state": "As in the fifth atomic layer", "formula": "Ga₈₂AsP₈₁H₂₄", "forms_relaxed_by_dft": 3, "bonded_neighbours_Å": {"As57": "Ga45 2.45, Ga73 2.45, Ga76 2.45, Ga41 2.45"}, "bader_charges_e": {"As57": -0.77}, "gap_eV": {"r²SCAN+rVV10": 1.47, "HSE06-D3(BJ)": 1.91}, "band_edges_from_the_vacuum_eV": {"r²SCAN+rVV10": {"highest_filled": -4.9, "lowest_empty": -3.42}, "HSE06-D3(BJ)": {"highest_filled": -5.04, "lowest_empty": -3.13}}, "dipole_e_Å": -0.27, "positions_Å": "Ga41 0.06 3.78 16.74; Ga45 0.06 7.76 16.69; As57 0.06 5.75 15.28; Ga73 1.97 5.76 13.75; Ga76 -1.86 5.74 13.75"}, {"state": "As in the seventh atomic layer", "formula": "Ga₈₂AsP₈₁H₂₄", "forms_relaxed_by_dft": 3, "bonded_neighbours_Å": {"As93": "Ga109 2.43, Ga77 2.43, Ga73 2.43, Ga110 2.44"}, "bader_charges_e": {"As93": -0.79}, "gap_eV": {"r²SCAN+rVV10": 1.47, "HSE06-D3(BJ)": 1.91}, "band_edges_from_the_vacuum_eV": {"r²SCAN+rVV10": {"highest_filled": -4.9, "lowest_empty": -3.43}, "HSE06-D3(BJ)": {"highest_filled": -5.05, "lowest_empty": -3.14}}, "dipole_e_Å": -0.27, "positions_Å": "Ga73 1.93 5.70 13.82; Ga77 1.92 9.67 13.81; As93 1.94 7.68 12.41; Ga109 -0.01 7.69 10.96; Ga110 3.94 7.69 11.02"}]}, "run_times": ["r²SCAN+rVV10 relaxation in our DFT code, with the learned potential PET-MAD choosing the steps, 11 runs (188 atoms): 346 to 1,260 s each on 16 vCPUs (AMD EPYC, Intel Xeon).", "r²SCAN+rVV10 single point in our DFT code, with a search for lower electronic states, 11 runs (188 atoms): 269 to 705 s each on 16 vCPUs (AMD EPYC, Intel Xeon, Intel Xeon 6975P-C).", "rev-vdW-DF2 single point in our DFT code, with a search for lower electronic states, 4 runs (188 atoms): 197 to 295 s each on 16 vCPUs (AMD EPYC).", "RPBE single point in our DFT code, with a search for lower electronic states, 4 runs (188 atoms): 128 to 256 s each on 16 vCPUs (AMD EPYC, Intel Xeon).", "a run of our DFT code that needed more memory, 8 runs (188 atoms): 540 to 2,410 s each on 16 vCPUs (AMD EPYC, AMD EPYC 9755, Intel Xeon 6975P-C).", "HSE06-D3(BJ) single point in our DFT code, with a search for lower electronic states, 2 runs (188 atoms): 939 to 950 s each on 32 vCPUs (AMD EPYC).", "ωB97M-V single point in our DFT code, with a search for lower electronic states, 4 runs (188 atoms): 128 to 142 s each on one H100.", "HSE06-D3(BJ) single point in our DFT code, with a search for lower electronic states, 2 runs (188 atoms): 53 to 55 s each on one H100."]}